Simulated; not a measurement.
{"formula": "In2CrGeSe6", "space_group": "C2/c", "property": "effective masses", "method": {"name": "r²SCAN+rVV10 without spin–orbit coupling or phonons, as the bare bands' conductivity masses, averaged over each edge's carriers at 300 K", "program": "The DFT code and BoltzTraP2 26.3.1", "known_error": "We have no test on magnets, whose masses depend strongly on the functional."}, "notes": ["A carrier's mass is the harmonic mean over directions.", "The distance to the next band is the least at one k-point, among the states within 0.1 eV of the edge.", "The masses are averaged over magnetic domains.", "Spin–orbit coupling on its heavy atoms can change the masses markedly.", "The moments are held in their order, which a real crystal may have lost at 300 K. Another order, even of nearly the same energy, can halve or double a heavy mass.", "The remaining notes are on the crystal's structure and ground state.", "r²SCAN+rVV10 can choose the wrong magnetic order, or give one to a crystal that really has none."], "caution": "Some of these results are doubtful; see the notes after them.", "structure": {"cell": {"a": 12.693, "b": 11.768, "c": 6.729, "beta": 100.36}, "sites": [["In", "8f", 0.1787, 0.0964, 0.2785], ["Cr", "4e", 0, 0.4156, 0.25], ["Ge", "4e", 0, 0.7393, 0.25], ["Se", "8f", 0.1054, 0.4236, 0.6099], ["Se", "8f", 0.1256, 0.2873, 0.1032], ["Se", "8f", 0.128, 0.1003, 0.6293]], "relaxed_in": "r²SCAN+rVV10", "starting_structure": "a calculated one from the Alexandria database"}, "values": {"electron_mass_mₑ": 1.7, "electron_masses_by_direction_mₑ": {"at 19° from a": 1.4, "along b": 1.7, "at 19° from the normal to the ab plane": 2.2}, "electron_density_of_states_mass_mₑ": 1.9, "effective_density_of_conduction_states_at_300_K_per_cm3": 6.6e+19, "distance_to_the_next_conduction_band_of_its_spin_eV": 0.12, "hole_mass_mₑ": 2.1, "hole_masses_by_direction_mₑ": {"at 16° from c": 1.8, "at 16° from the normal to the bc plane": 2.0, "along b": 2.8}, "hole_density_of_states_mass_mₑ": 2.5, "effective_density_of_valence_states_at_300_K_per_cm3": 9.9e+19, "distance_to_the_next_valence_band_of_its_spin_eV": 0.05}, "ground_state": {"method": "r²SCAN+rVV10", "program": "dft", "energy_above_hull_meV_per_atom": 119, "magnetic_order": "antiferromagnetic"}, "notes_on_the_results": {"notes": ["The gap of these bands, 0.27 eV, is well under HSE06's, 0.47, but HSE06 can overstate the gaps of such compounds, so either may be the nearer.", "The real crystal may be a metal, without these band edges.", "The magnetic cell is twice as large as the crystal's primitive cell. That folds the bands, so the next band can be the same one, brought from another wavevector.", "The remaining notes are on the crystal's structure and ground state.", "Calculated moments can open a gap as narrow as this crystal's in one that is really a metal, as r²SCAN's do in TaSe₂, though a real gap may also be wider."]}, "run_times": {"this_property": ["r²SCAN+rVV10 single point with band energies, 7 runs (40 atoms, 112 k-points, spin-polarised): from 78 s (bands at 2 k-points) to 32 min (bands at 320 k-points) on 16 vCPUs, summing to 55 min.", "BoltzTraP2, band interpolation and Boltzmann transport (40 atoms, 12 bands, 526 irreducible k-points): 16 s on 4 vCPUs (Intel Xeon).", "Together these used 15 vCPU-hours."]}}